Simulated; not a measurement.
{"formula": "Ba2Cu2SeSF2", "space_group": "P4mm", "property": "spin–orbit splittings at the band edges", "method": {"name": "r²SCAN with spin–orbit coupling", "program": "dft", "known_error": "In our tests on 11 semiconductors with no atom heavier than tellurium, r²SCAN's split-off energies were typically 5% under the measured ones (in Carrier and Wei, arXiv:cond-mat/0403409), while its gaps are usually too narrow, and its spin splittings have had only one test against measurement (Sakano et al., arXiv:1205.3005)."}, "notes": ["The bands, and so the gap, were made self-consistent with spin–orbit coupling, with no atom moved.", "The remaining notes are on the crystal's structure and ground state.", "r²SCAN puts Cu's and Ag's filled d levels too high, so such a compound's gap is typically 0.6 to 1.1 eV too narrow, and can close."], "structure": {"cell": {"a": 4.154, "c": 9.145}, "sites": [["Ba", "1a", 0, 0, 0], ["Ba", "1b", 0.5, 0.5, 0.3496], ["Cu", "2c", 0.5, 0, 0.6883], ["Se", "1a", 0, 0, 0.5295], ["S", "1b", 0.5, 0.5, 0.8239], ["F", "2c", 0.5, 0, 0.1744]], "relaxed_in": "r²SCAN", "starting_structure": "a calculated one from the Open Quantum Materials Database"}, "values": {"r²SCAN_gap_without_the_coupling_eV": 1.79, "r²SCAN_gap_with_the_coupling_eV": 1.77, "valence_top_at": "Γ", "conduction_bottom_at": "Γ", "valence_spin_splitting_meV": 0, "valence_spin_splitting_coefficient_α_eV_Å": "under 0.05", "conduction_spin_splitting_meV": 0, "conduction_spin_splitting_coefficient_α_eV_Å": "under 0.05"}, "ground_state": {"method": "r²SCAN", "program": "dft", "energy_above_hull_meV_per_atom": 3, "magnetic_order": "none"}, "notes_on_the_results": {"notes": ["Without the coupling, neither edge is a threefold level that lies clear of the other bands, so no split-off energy is given.", "Spins at the valence edge: the band's two branches lie within 1 meV of each other. Near Γ they have no splitting that is linear in k, or one with a coefficient under 0.05 eV Å. The fit gives about 0.022, which is too small to be resolved here.", "Spins at the conduction edge: the band's two branches lie within 1 meV of each other. Near Γ they have no splitting that is linear in k, or one with a coefficient under 0.05 eV Å. The fit gives about 0.012, which is too small to be resolved here."]}, "run_times": {"this_property": ["r²SCAN+SOC single point with band energies (8 atoms, 64 k-points, with a search for the band edges over many further k-points): 27 s on 16 vCPUs (AMD EPYC)."]}}